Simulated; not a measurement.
{"formula": "ReP2H8Br6", "space_group": "Fm-3m", "property": "magnetic ground state among collinear orders", "method": {"name": "r²SCAN+rVV10", "program": "dft", "known_error": "On insulators without a U in our tests, it told rightly whether a magnet has a net moment or is an antiferromagnet in 124 of 135, missed measured ordered moments by 0.4 μB on average, and gave an order to 9 of 22 that really have none. Its competing phases and elements may have used any of our builds. Put on one zero, their energies agreed within 0.13 meV per atom in nine of ten, but about one magnetic run in fifty ended in another state."}, "notes": ["The moments are spins alone, and a site's is that within a sphere whose radius is about 0.4 of its atom's shortest bond. That holds only a third to three quarters of a 4d or 5d ion's spin.", "The values with spin–orbit coupling rest on a further run, with no atom moved and the spins started along c. All the others leave it out.", "Without a U, the gap in r²SCAN+rVV10 of a compound with moments on an open d shell can be several times too narrow.", "With spin–orbit coupling a gap in r²SCAN+rVV10 is usually too narrow, so it needn't be nearer the real one than the gap without.", "The magnetic orders were compared without spin–orbit coupling, which is strong on Re, and can change which is lowest."], "caution": "Some of these results are doubtful; see the notes after them.", "structure": {"cell": {"a": 10.841}, "sites": [["Re", "4a", 0, 0, 0], ["P", "8c", 0.25, 0.25, 0.25], ["H", "32f", 0.3244, 0.3244, 0.3244], ["Br", "24e", 0.2328, 0, 0]], "relaxed_in": "r²SCAN+rVV10", "starting_structure": "a calculated one, made by putting other elements into a structure from the Materials Project or the Crystallography Open Database and relaxing it with the learned potential PET-OMat"}, "values": {"magnetic_order": "antiferromagnetic", "kind_of_order_is_decided_in_this_method": true, "net_moment_μB_per_formula_unit": 0.0, "site_moments_μB": {"Re": [1.98, -1.98], "Br": [0.04, -0.04]}, "with_spin_orbit": {"sizes_of_spin_moments_μB": {"Re": 1.93}}, "without_it_on_the_same_k_points": {"sizes_of_spin_moments_μB": {"Re": 1.98}}, "list_of_orders": [{"order": "the ground state's order (spins opposed in 2/3 of the Re–Re pairs at 7.67 Å)", "energy_meV_per_magnetic_atom": -6.8}, {"order": "spins opposed in half of the Re–Re pairs at 7.67 Å", "energy_meV_per_magnetic_atom": -5.1}, {"order": "parallel spins", "energy_meV_per_magnetic_atom": 0}, {"order": "no moments", "energy_meV_per_magnetic_atom": 1440}]}, "ground_state": {"method": "r²SCAN+rVV10", "program": "dft", "energy_above_hull_meV_per_atom": 0}, "notes_on_the_results": {"notes": ["By their coarse meshes of k-points, the list's energies can be several meV off.", "Spins are opposed in 2/3 of the Re–Re pairs at 7.67 Å and in none at 10.84 Å. The spins form alternating (100) layers, 5.4 Å apart. With its spins parallel, the net moment is 3.00 μB per formula unit, which counts the spin outside the spheres too.", "This is the lowest state found from four collinear starts. The list's distances and energies, per Re, are from rougher runs with fewer k-points, on the structure relaxed from parallel spins. With the two compared states relaxed and with the full k-points, this state lies 6.9 meV per Re below parallel spins. In the list, the state at +1440 is a metal.", "In its magnetic order, a distortion strains the crystal by up to 0.3%, which is averaged out in the structure that is given."]}}